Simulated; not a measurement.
{"formula": "Ca3SiP4", "space_group": "Pnma", "property": "spin–orbit splittings at the band edges", "method": {"name": "r²SCAN with spin–orbit coupling", "program": "dft", "known_error": "In our tests on 11 semiconductors with no atom heavier than tellurium, r²SCAN's split-off energies were typically 5% under the measured ones (in Carrier and Wei, arXiv:cond-mat/0403409), while its gaps are usually too narrow, and its spin splittings have had only one test against measurement (Sakano et al., arXiv:1205.3005)."}, "notes": ["The bands, and so the gap, were made self-consistent with spin–orbit coupling, with no atom moved.", "The crystal has an inversion, which with time reversal keeps every level twofold, so no band's spins are split.", "The remaining notes are on the crystal's structure and ground state.", "The gap in r²SCAN is typically 20 to 30% too narrow, by our tests."], "values": {"r²SCAN_gap_without_the_coupling_eV": 1.53, "r²SCAN_gap_with_the_coupling_eV": 1.53, "valence_top_at": "Γ", "conduction_bottom_at": "Γ", "valence_spin_splitting_meV": 0, "valence_spin_splitting_coefficient_α_eV_Å": 0, "conduction_spin_splitting_meV": 0, "conduction_spin_splitting_coefficient_α_eV_Å": 0}, "structure": {"cell": {"a": 7.767, "b": 9.811, "c": 9.167}, "sites": [["Ca", "4c", 0.163, 0.25, 0.0818], ["Ca", "8d", 0.0491, 0.5497, 0.3092], ["Si", "4c", 0.2658, 0.25, 0.5441], ["P", "4c", 0.039, 0.25, 0.3953], ["P", "4c", 0.1952, 0.25, 0.773], ["P", "8d", 0.1275, 0.5436, 0.9622]], "relaxed_in": "r²SCAN", "starting_structure": "a calculated one from the Alexandria database"}, "ground_state": {"method": "r²SCAN", "program": "dft", "energy_above_hull_meV_per_atom": 99, "magnetic_order": "none"}, "notes_on_the_results": {"notes": ["Without the coupling, neither edge is a threefold level that lies clear of the other bands, so no split-off energy is given."]}, "run_times": {"this_property": ["r²SCAN+SOC single point with band energies (32 atoms, 3×3×3 k-mesh, with a search for the band edges over many further k-points): 34 s on 16 vCPUs (AMD EPYC)."]}}